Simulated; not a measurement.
{"formula": "CsScGeCl6", "space_group": "P312", "property": "band gap under pressure", "method": {"name": "r²SCAN+rVV10, from cells of slightly less and more volume with the shape and atoms relaxed, at 0 K", "program": "dft", "known_error": "In our tests of r²SCAN on nine mostly stiff crystals without moments, the gap's dE/d ln V was on average 1.0 eV from the measured one and its dE/dP 7 meV per GPa, though a soft crystal's error per GPa can be many times that."}, "notes": ["The remaining notes are on the crystal's structure and ground state.", "The gap of a halide in r²SCAN+rVV10 is typically 25 to 35% too narrow, by our tests."], "caution": "Some of these results are doubtful; see the notes after them.", "structure": {"cell": {"a": 6.695, "c": 7.641}, "sites": [["Cs", "1a", 0, 0, 0], ["Sc", "1d", "1/3", "2/3", 0.5], ["Ge", "1f", "2/3", "1/3", 0.5], ["Cl", "6l", 0.0175, 0.3779, 0.3103]], "relaxed_in": "r²SCAN+rVV10", "starting_structure": "a calculated one from the Alexandria database"}, "values": {"gap_slope_with_pressure_meV_per_GPa": null, "gap_slope_with_log_volume_eV": null, "least_direct_gap_slope_with_log_volume_eV": null, "hydrostatic_bulk_modulus_GPa": 16.7}, "ground_state": {"method": "r²SCAN+rVV10", "program": "dft", "energy_above_hull_meV_per_atom": 55, "band_gap_eV": 3.43, "magnetic_order": "none"}, "notes_on_the_results": {"notes": ["With 2% less and more volume (steps of 0.02 in ln V), and the shape and atoms relaxed, the pressure changes by +0.34 and −0.33 GPa, which is a bulk modulus of 16.7 GPa. Each 1% of volume changes a by 0.14% and c by 0.71%.", "The r²SCAN+rVV10 gap changes by −36 meV when squeezed and by +24 meV when stretched. Those make no single slope. The squeezed side alone gives a dE/d ln V of 1.81 eV and the stretched side 1.20, and neither counts as a result.", "The least direct gap changes by −34 meV when squeezed and by +22 meV when stretched. Those make no single slope. The squeezed side alone gives a dE/d ln V of 1.69 eV and the stretched side 1.12, and neither counts as a result."]}, "run_times": {"this_property": ["r²SCAN+rVV10 relaxation in a fixed cell, 7 runs (9 atoms, 150 k-points): from 11 s (4 steps) to 22 s (1 step) on 16 vCPUs (Intel Xeon), summing to 1.7 min.", "r²SCAN+rVV10 single point with band energies, 3 runs (9 atoms, 48 k-points, bands at 37 k-points): 17 to 22 s each on 4 vCPUs, summing to 61 s.", "Together these used 31 vCPU-minutes."]}}